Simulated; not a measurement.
{"formula": "KTlMnCl4", "space_group": "P2_1/m", "property": "effective masses", "method": {"name": "r²SCAN+U+rVV10 without spin–orbit coupling or phonons, as the bare bands' conductivity masses, averaged over each edge's carriers at 300 K", "program": "The DFT code and BoltzTraP2 26.3.1"}, "notes": ["A carrier's mass is the harmonic mean over directions.", "The distance to the next band is the least at one k-point, among the states within 0.1 eV of the edge.", "The masses are averaged over magnetic domains.", "Spin–orbit coupling on its heavy atoms can change the masses markedly.", "The moments are held in their order, which a real crystal may have lost at 300 K. Another order, even of nearly the same energy, can halve or double a heavy mass.", "These masses can depend strongly on the U, and with the same U two codes differed by a quarter in one of our tests. Real carriers in such a crystal may hop as small polarons, which are left out.", "The remaining notes are on the crystal's structure and ground state.", "In our tests on five chlorides and bromides, the gap in r²SCAN with a U was up to 1.5 eV too narrow.", "With spin–orbit coupling a gap in r²SCAN+U+rVV10 is usually too narrow, so it needn't be nearer the real one than the gap without.", "r²SCAN+U+rVV10 can choose the wrong magnetic order, or give one to a crystal that really has none."], "caution": "Some of these results are doubtful; see the notes after them.", "structure": {"cell": {"a": 7.142, "b": 6.953, "c": 8.633, "beta": 108.6}, "sites": [["K", "2e", 0.2216, 0.25, 0.0572], ["Tl", "2e", 0.2672, 0.25, 0.5656], ["Mn", "2e", 0.7739, 0.25, 0.2013], ["Cl", "2e", 0.5827, 0.25, 0.3772], ["Cl", "2e", 0.5838, 0.25, 0.9225], ["Cl", "4f", -0.0026, 0.4937, 0.7452]], "relaxed_in": "r²SCAN+U+rVV10 (U = 1.7 eV on Mn)", "starting_structure": "a calculated one from the Alexandria database"}, "values": {"electron_mass_mₑ": 1.2, "electron_masses_by_direction_mₑ": {"at 5° from [101]": 0.8, "at 16° from [10−1]": 1.3, "along b": 2.5}, "electron_density_of_states_mass_mₑ": 1.2, "effective_density_of_conduction_states_at_300_K_per_cm3": 3.3e+19, "distance_to_the_next_conduction_band_of_its_spin_eV": 0.15, "hole_mass_mₑ": 13, "hole_masses_by_direction_mₑ": {"at 4° from c": 7.0, "along b": 18, "at 4° from the normal to the bc plane": 34}, "hole_density_of_states_mass_mₑ": 10, "effective_density_of_valence_states_at_300_K_per_cm3": 8e+20, "distance_to_the_next_valence_band_of_its_spin_eV": 0.0}, "ground_state": {"method": "r²SCAN+U+rVV10", "program": "dft", "energy_above_hull_meV_per_atom": 59, "magnetic_order": "antiferromagnetic"}, "notes_on_the_results": {"notes": ["The magnetic cell is twice as large as the crystal's primitive cell. That folds the bands, so the next band can be the same one, brought from another wavevector."], "on_the_method": {"known_error": "We have no test on magnets or on bands as narrow as its holes', whose masses depend strongly on the functional and the U, and whose real carriers often hop as small polarons."}}, "run_times": {"this_property": ["r²SCAN+U+rVV10 single point with band energies, 9 runs (28 atoms, 48 k-points, spin-polarised): from 40 s (bands at 1 k-point) to 3.2 min (bands at 160 k-points) on 16 vCPUs (Intel Xeon), summing to 18 min.", "BoltzTraP2, band interpolation and Boltzmann transport (28 atoms, 26 bands, 557 irreducible k-points): 17 s on 4 vCPUs (AMD EPYC).", "Together these used 4.8 vCPU-hours."]}}